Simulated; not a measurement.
{"reaction": "CrBr → Cr + Br", "what": "Loss of Br from chromium monobromide as a radical, in the gas", "about": "Each species is calculated as one uncharged molecule in vacuum, in its lowest form found, whatever its form in a real solid, liquid or vapour. Molecules are chosen to fill series, and some have never been made.", "series": ["Loss of Br from MBr as a radical, in the gas", "Loss of X from CrX as a radical, in the gas", "Loss of Br from CrBrₙ as a radical, in the gas"], "method": {"program": "The DFT code, in Gaussian basis sets, with all electrons and scalar relativity (X2C).", "structures": "Shapes, conformers and spins were searched with the learned potential OrbMol-v2. The lowest few of each spin were then relaxed in PBE0-D3(BJ), which also gave the harmonic vibrations. That used x2c-TZVPPall on C and H, and the energies' basis on other atoms.", "energies": "Single points on those structures, each with a search for lower electronic states, in x2c-TZVPPall (quadruple zeta from K on) with added diffuse functions, and with no counterpoise correction. Open shells are unrestricted, and so is a singlet where that lowers it. Each species has the spin that is lowest in ωB97M-V, which is the main method. ωB97M(2) is a double hybrid. Its second-order term can fail badly for a partly filled d shell, above all in the first row.", "CCSD(T)": "On restricted Hartree–Fock orbitals, in x2c-TZVPPall, plus MP2's change on going to x2c-QZVPPall with added diffuse functions. Hf to Hg instead have cc-pwCVTZ-PP and cc-pwCVQZ-PP, with core potentials. The valence is correlated, with any shells just under it, and the rest is frozen. It isn't extrapolated to a complete basis. Where CCSD(T)'s reference wasn't Hartree–Fock's lowest determinant, both runs of MP2 kept that reference, by maximum overlap. ", "thermal_terms": "An ideal gas at 1 bar, of rigid rotors with PBE0-D3(BJ)'s unscaled harmonic vibrations. The entropy of modes under about 100 cm⁻¹ is damped by Grimme's formula. Only one conformer counts, so entropies and free energies of floppy molecules are rough. All the methods share these terms, and the spin–orbit shift.", "charges_and_bond_orders": "Intrinsic charges and spin populations come from the DFT code's own form of intrinsic atomic orbitals, and bond orders are Wiberg–Mayer indices in similar orbitals.", "spin_orbit_coupling": "Only degenerate radicals' first-order lowering is counted, from their PBE0 orbitals, or for a free atom from the DFT code's built-in PBE atom."}, "check_against_measurements": "On 30 measured transition metals' bond enthalpies (nearly all to F, Cl or methyl, and none of them to Zr or Hf), ωB97M-V is off by a mean of 18 kJ/mol (4.8%), and passes the marks that were set beforehand. Its changes between like molecules are 23% off, and 47 of the 49 clear ones have the right sign. The other methods' mean errors are PBE0-D3(BJ) 3.7%, r²SCAN-D4 6.2%, ωB97M(2) 5.3%, CCSD(T) 3.8% on 25. CCSD(T)'s leaves out 1 case with a free Cu atom or opposed spins, withheld by a rule made after this check showed that such values can be far off.", "check_of_the_search": "Of 139 random reactions that were searched again, with 2.5 times the effort and other random starts, 0 of 263 species and 2 of 32 saddles came out over 4 kJ/mol lower. The largest fall in a barrier was 41 kJ/mol (13%). The reaction enthalpies moved by a mean of 0.1 kJ/mol (0.04%). That leaves out 1 whose repeat hadn't ended.", "doubts": ["Some of these results are doubtful; see the notes after them."], "products_less_reactants": {"enthalpy_at_298_K_kJ_per_mol": {"ωB97M-V": 317.8, "PBE0-D3(BJ)": 312.5, "r²SCAN-D4": 318.7, "ωB97M(2)": 328.6, "CCSD(T)": 324.5}, "agreement": "The 5 values agree on its sign. They span 16 kJ/mol, or 5% of ωB97M-V's.", "its_parts_kJ_per_mol": {"ωB97M-V electronic energy": 332.4, "spin–orbit shift": -15.4, "PBE0-D3(BJ) zero-point energy": -1.8, "heating to 298 K": 2.6}, "PBE0-D3(BJ)_entropy_at_298_K_J_per_mol_K": 87, "ωB97M-V_Gibbs_energy_at_1_bar_kJ_per_mol": {"298 K": 292, "500 K": 274, "700 K": 256}, "D3(BJ)_dispersion's_part_of_PBE0's_value_kJ_per_mol": 3.7}, "the_broken_bond_in_PBE0-D3(BJ)": {"ligand": "Br", "distances_Å": {"Cr–Br": 2.339}, "bond_order": 0.75, "relaxed_force_constant_N_per_m": 166, "ligand's_intrinsic_charge_e": -0.58, "ligand's_Bader_charge_e": -0.66, "electronic_energy_to_part_the_unrelaxed_fragments_kJ_per_mol": 326, "their_relaxation_afterwards_kJ_per_mol": {"the rest": 0, "the ligand": 0}}, "ceilings_on_the_rate": {"method": "A rough ceiling, as no path was searched: the equilibrium constant, times the rate at which the two products would rejoin if every collision of hard spheres 5 Å across did so, and at most kT/h. A barrier to rejoining, a change of spin or the need to line up makes the real rate lower, perhaps by powers of ten. It's the forward rate alone, in the high-pressure limit, so a small molecule at a reactor's pressure can be far slower, and a surface far faster. The rates aren't checked against measurements, and an error of 10 kJ/mol changes one 8-fold at 300 °C. The methods share their entropies, whose error can be tenfold too, and isn't in the spread.", "200 °C": {"log10_of_the_rate_per_s": {"ωB97M-V": -20.7, "PBE0-D3(BJ)": -20.1, "r²SCAN-D4": -20.8, "ωB97M(2)": -21.9, "CCSD(T)": -21.4}, "spread_across_methods_in_powers_of_ten": 1.8, "in_ωB97M-V": {"set_by": "the products' parting", "ΔH_kJ_per_mol": 319, "log10_of_the_prefactor_of_exp(−ΔH/RT)_per_s": 14.5}}, "300 °C": {"log10_of_the_rate_per_s": {"ωB97M-V": -14.6, "PBE0-D3(BJ)": -14.1, "r²SCAN-D4": -14.7, "ωB97M(2)": -15.6, "CCSD(T)": -15.2}, "spread_across_methods_in_powers_of_ten": 1.5, "in_ωB97M-V": {"set_by": "the products' parting", "ΔH_kJ_per_mol": 319, "log10_of_the_prefactor_of_exp(−ΔH/RT)_per_s": 14.5}}, "400 °C": {"log10_of_the_rate_per_s": {"ωB97M-V": -10.3, "PBE0-D3(BJ)": -9.9, "r²SCAN-D4": -10.4, "ωB97M(2)": -11.1, "CCSD(T)": -10.8}, "spread_across_methods_in_powers_of_ten": 1.2, "in_ωB97M-V": {"set_by": "the products' parting", "ΔH_kJ_per_mol": 320, "log10_of_the_prefactor_of_exp(−ΔH/RT)_per_s": 14.5}}}, "species": [{"species": "CrBr", "name": "chromium monobromide", "formula": "BrCr", "spin": "sextet", "⟨S²⟩_in_ωB97M-V": 8.762, "spins_tried": ["doublet", "quartet", "sextet"], "starts_relaxed": {"by the learned potential": 22, "by DFT, until clearly higher": 3}, "in_PBE0-D3(BJ)": {"bonds_to_the_centre": [{"ligand": "Br", "count": 1, "distances_Å": {"Cr–Br": 2.339}, "bond_order": 0.75, "relaxed_force_constant_N_per_m": 166, "ligand's_intrinsic_charge_e": -0.58}], "centre's_charge_e": {"intrinsic": 0.58, "Bader": 0.66}, "centre's_intrinsic_spin_population": 5.06, "dipole_moment_D": 5.38, "highest_filled_level_eV": -6.12, "orbital_gap_eV": 3.36, "zero_point_energy_kJ_per_mol": 1.8, "entropy_at_298_K_J_per_mol_K": 263, "strongest_harmonic_infrared_bands_[cm⁻¹,km/mol]": [[300, 29]], "atoms_Å": "Cr 0.000 0.000 0.000; Br -1.455 -1.817 -0.234"}}, {"species": "Cr", "name": "chromium atom", "formula": "Cr", "spin": "septet", "⟨S²⟩_in_ωB97M-V": 12.0, "spins_tried": ["singlet", "triplet", "quintet", "septet"], "in_PBE0-D3(BJ)": {"centre's_intrinsic_spin_population": 6.0, "dipole_moment_D": 0.0, "highest_filled_level_eV": -4.94, "orbital_gap_eV": 4.27, "zero_point_energy_kJ_per_mol": 0.0, "entropy_at_298_K_J_per_mol_K": 174, "atoms_Å": "Cr 0.000 0.000 0.000"}}, {"species": "Br", "name": "bromine atom", "formula": "Br", "smiles": "[Br]", "spin": "doublet", "⟨S²⟩_in_ωB97M-V": 0.752}], "notes_on_the_results": {"doubts": ["The DFT code warned of CrBr in CCSD(T) (reference not lowest), so that method's value is less sure."]}, "run_times": ["search over shapes, conformers and spins, with the learned potential OrbMol-v2 (2 atoms): 8 s on 4 vCPUs (AMD EPYC).", "PBE0-D3(BJ) relaxations and vibrations, in the DFT code, 3 runs (1 to 2 atoms): 7 to 168 s each on 4 vCPUs (AMD EPYC, Intel Xeon).", "single points in four functionals, with PBE0's charges and bond orders, in the DFT code, 3 runs (1 to 2 atoms): 12 to 48 s each on 4 vCPUs (AMD EPYC, Intel Xeon).", "CCSD(T) in a triple-zeta basis, and MP2 in a quadruple-zeta one, in the DFT code, 4 runs (1 to 2 atoms): 4 to 55 s each on 4 vCPUs (AMD EPYC).", "PBE0-D3(BJ) single points of the two unrelaxed fragments, in the DFT code (1 atoms): 9 s on 4 vCPUs (AMD EPYC)."]}